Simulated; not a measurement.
{"series": "HfO2 with 2 Al on cation sites and 1 anion vacancy, in a cell of 32 formula units, stress-free", "what_changes": "the dopants' arrangement", "about": "These values are gathered from the members' own records, and the series may have further members that aren't given here. A pair of members is compared in the methods that have both. The methods disagree on it if two put it in opposite orders, each by more than any stated margin, and it's otherwise too close to tell if one is within that margin. Signs are counted likewise. A percentage is null where the mean size is within the margin. Agreement between methods doesn't show that they're right.", "quantities": [{"quantity": "the monoclinic (P2₁/c) phase's energy over the polar phase's, in meV per formula unit"}, {"quantity": "the tetragonal (P4₂/nmc) phase's energy over the polar phase's, in meV per formula unit"}, {"quantity": "the polar phase's gap, in eV", "methods_and_checks": ["DFT, from structures that the learned potential PET-MAD proposed. Each semilocal functional has its own relaxations, and any other method is a single point on those of r²SCAN+rVV10. The gap counts a defect's level. The nearest checks against measurements follow. The HSE06 gap, against a film of Hf0.5Zr0.5O2: 6% too high on 1 value (mark 10%). This met our marks."], "members": [{"member": "in quasi-random arrangement 1", "r²SCAN+rVV10": 4.26, "r²SCAN": 4.3, "PBEsol": 3.78, "LDA": 3.76, "HSE06": 5.4}, {"member": "in quasi-random arrangement 2", "r²SCAN+rVV10": 4.5, "r²SCAN": 4.61, "PBEsol": 4.0, "LDA": 3.95, "HSE06": 5.68}, {"member": "in quasi-random arrangement 3", "r²SCAN+rVV10": 4.3, "r²SCAN": 4.36, "PBEsol": 3.84, "LDA": 3.81, "HSE06": 5.45}, {"member": "filling adjacent cation planes in turn, normal to the polar phase's b axis", "r²SCAN+rVV10": 4.28, "r²SCAN": 4.39, "PBEsol": 3.86, "LDA": 3.78, "HSE06": 5.47}, {"member": "filling adjacent cation planes in turn, normal to the polar phase's c axis", "r²SCAN+rVV10": 4.67, "r²SCAN": 4.72, "PBEsol": 4.16, "LDA": 4.13, "HSE06": 5.86}], "agreement": {"margin": 0.03, "all methods": {"on_each_member's_sign": {"agree": 5, "disagree": 0}, "on_each_pair's_order": {"agree": 8, "disagree": 0, "too_close_to_tell": 2}}, "r²SCAN against r²SCAN+rVV10": {"on_each_member's_sign": {"agree": 5, "disagree": 0}, "on_each_pair's_order": {"agree": 8, "disagree": 0, "too_close_to_tell": 2}, "mean_difference": 0.074, "mean_absolute_difference_as_percent_of_the_mean_size": 1.7, "mean_absolute_difference_in_changes_between_members_as_percent_of_their_mean_size": 19.2}, "PBEsol against r²SCAN+rVV10": {"on_each_member's_sign": {"agree": 5, "disagree": 0}, "on_each_pair's_order": {"agree": 8, "disagree": 0, "too_close_to_tell": 2}, "mean_difference": -0.474, "mean_absolute_difference_as_percent_of_the_mean_size": 10.8, "mean_absolute_difference_in_changes_between_members_as_percent_of_their_mean_size": 21.2}, "LDA against r²SCAN+rVV10": {"on_each_member's_sign": {"agree": 5, "disagree": 0}, "on_each_pair's_order": {"agree": 8, "disagree": 0, "too_close_to_tell": 2}, "mean_difference": -0.516, "mean_absolute_difference_as_percent_of_the_mean_size": 11.7, "mean_absolute_difference_in_changes_between_members_as_percent_of_their_mean_size": 15.4}, "HSE06 against r²SCAN+rVV10": {"on_each_member's_sign": {"agree": 5, "disagree": 0}, "on_each_pair's_order": {"agree": 8, "disagree": 0, "too_close_to_tell": 2}, "mean_difference": 1.17, "mean_absolute_difference_as_percent_of_the_mean_size": 26.6, "mean_absolute_difference_in_changes_between_members_as_percent_of_their_mean_size": 13.5}}}, {"quantity": "the barrier to uniform reversal by the tetragonal structure, in meV per formula unit"}, {"quantity": "the barrier to uniform reversal across the cation planes, in meV per formula unit"}, {"quantity": "the barrier on the lowest free path found, in meV per formula unit"}, {"quantity": "the polarisation that reverses by the tetragonal structure, in μC/cm²", "methods_and_checks": ["DFT, from structures that the learned potential PET-MAD proposed. Each semilocal functional has its own relaxations, and any other method is a single point on those of r²SCAN+rVV10. The nearest checks against measurements follow, for r²SCAN+rVV10. The polarisation by the tetragonal route, against spontaneous ones inferred from Y-doped HfO2 films: 12% off on 3 values (mark 20%). This met our marks. That polarisation, against √3 times the remanent one of (111) HfO2 films with Ce, Y or Zr: 2.1 times as large on 5 values (mark 20%); the changes are 46% off; 2 of 2 go the right way. This missed our marks. A remanent value counts only the part of a film that is polar and switches."], "members": [{"member": "in quasi-random arrangement 1", "r²SCAN+rVV10": 44.5, "r²SCAN": 41.9, "PBEsol": 45.4, "LDA": 48.3}, {"member": "in quasi-random arrangement 2", "r²SCAN+rVV10": 46.7, "r²SCAN": 43.6, "PBEsol": 47.1, "LDA": 50.3}, {"member": "in quasi-random arrangement 3", "r²SCAN+rVV10": 44.7, "r²SCAN": 42.3, "PBEsol": 45.6, "LDA": 48.3}, {"member": "filling adjacent cation planes in turn, normal to the polar phase's b axis", "r²SCAN+rVV10": 45.7, "r²SCAN": 43.2, "PBEsol": 46.4, "LDA": 49.2}, {"member": "filling adjacent cation planes in turn, normal to the polar phase's c axis", "r²SCAN+rVV10": 46.6, "r²SCAN": 44.2, "PBEsol": 47.4, "LDA": 51.0}], "agreement": {"margin": 0.3, "all methods": {"on_each_member's_sign": {"agree": 5, "disagree": 0}, "on_each_pair's_order": {"agree": 8, "disagree": 0, "too_close_to_tell": 2}}, "r²SCAN against r²SCAN+rVV10": {"on_each_member's_sign": {"agree": 5, "disagree": 0}, "on_each_pair's_order": {"agree": 8, "disagree": 0, "too_close_to_tell": 2}, "mean_difference": -2.6, "mean_absolute_difference_as_percent_of_the_mean_size": 5.7, "mean_absolute_difference_in_changes_between_members_as_percent_of_their_mean_size": 25.4}, "PBEsol against r²SCAN+rVV10": {"on_each_member's_sign": {"agree": 5, "disagree": 0}, "on_each_pair's_order": {"agree": 8, "disagree": 0, "too_close_to_tell": 2}, "mean_difference": 0.74, "mean_absolute_difference_as_percent_of_the_mean_size": 1.6, "mean_absolute_difference_in_changes_between_members_as_percent_of_their_mean_size": 19.0}, "LDA against r²SCAN+rVV10": {"on_each_member's_sign": {"agree": 5, "disagree": 0}, "on_each_pair's_order": {"agree": 8, "disagree": 0, "too_close_to_tell": 2}, "mean_difference": 3.78, "mean_absolute_difference_as_percent_of_the_mean_size": 8.3, "mean_absolute_difference_in_changes_between_members_as_percent_of_their_mean_size": 31.7}}}, {"quantity": "the polarisation that reverses across the cation planes, in μC/cm²", "methods_and_checks": ["DFT, from structures that the learned potential PET-MAD proposed. Each semilocal functional has its own relaxations, and any other method is a single point on those of r²SCAN+rVV10. The nearest checks against measurements follow, for r²SCAN+rVV10. The polarisation by the tetragonal route, against spontaneous ones inferred from Y-doped HfO2 films: 12% off on 3 values (mark 20%). This met our marks. That polarisation, against √3 times the remanent one of (111) HfO2 films with Ce, Y or Zr: 2.1 times as large on 5 values (mark 20%); the changes are 46% off; 2 of 2 go the right way. This missed our marks. A remanent value counts only the part of a film that is polar and switches."], "members": [{"member": "in quasi-random arrangement 1", "r²SCAN+rVV10": 72.4, "r²SCAN": 73.9, "PBEsol": 71.4, "LDA": 70.7}, {"member": "in quasi-random arrangement 2", "r²SCAN+rVV10": 73.8, "r²SCAN": 75.6, "PBEsol": 73.4, "LDA": 72.7}, {"member": "in quasi-random arrangement 3", "r²SCAN+rVV10": 73.1, "r²SCAN": 75.0, "PBEsol": 72.4, "LDA": 71.6}, {"member": "filling adjacent cation planes in turn, normal to the polar phase's b axis", "r²SCAN+rVV10": 74.4, "r²SCAN": 76.1, "PBEsol": 73.8, "LDA": 73.0}, {"member": "filling adjacent cation planes in turn, normal to the polar phase's c axis", "r²SCAN+rVV10": 70.2, "r²SCAN": 71.8, "PBEsol": 69.6, "LDA": 69.0}], "agreement": {"margin": 0.3, "all methods": {"on_each_member's_sign": {"agree": 5, "disagree": 0}, "on_each_pair's_order": {"agree": 9, "disagree": 0, "too_close_to_tell": 1}}, "r²SCAN against r²SCAN+rVV10": {"on_each_member's_sign": {"agree": 5, "disagree": 0}, "on_each_pair's_order": {"agree": 10, "disagree": 0}, "mean_difference": 1.7, "mean_absolute_difference_as_percent_of_the_mean_size": 2.3, "mean_absolute_difference_in_changes_between_members_as_percent_of_their_mean_size": 10.2}, "PBEsol against r²SCAN+rVV10": {"on_each_member's_sign": {"agree": 5, "disagree": 0}, "on_each_pair's_order": {"agree": 10, "disagree": 0}, "mean_difference": -0.66, "mean_absolute_difference_as_percent_of_the_mean_size": 0.9, "mean_absolute_difference_in_changes_between_members_as_percent_of_their_mean_size": 13.3}, "LDA against r²SCAN+rVV10": {"on_each_member's_sign": {"agree": 5, "disagree": 0}, "on_each_pair's_order": {"agree": 9, "disagree": 0, "too_close_to_tell": 1}, "mean_difference": -1.38, "mean_absolute_difference_as_percent_of_the_mean_size": 1.9, "mean_absolute_difference_in_changes_between_members_as_percent_of_their_mean_size": 15.3}}}]}